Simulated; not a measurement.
{"material": "amorphous SiO₂/largely crystalline HfO₂ with an oxide layer of 75% Tc and 25% Nb", "family": "dipole layers between amorphous silica and largely crystalline hafnia", "design": {"dopant": "Nb", "codopant": "Tc", "share": 75}, "added_cations_1e14_per_cm2": {"Nb": 1.81, "Tc": 5.44}, "method": "Learned potentials made this structure. NEP89 quenched the two films, and PET-MAD relaxed them, and then, with every mass set to 25 u, melted the middle of the stack at 5000 K, held it at 3200 K for 4.5 ps, cooled it to 1400 K in 9 ps and then to 100 K, and relaxed it. r²SCAN at 500 eV (PAW, Γ point, dipole correction) then relaxed it for up to 12 steps, towards 0.12 eV/Å. Atoms tagged 0 stayed where the potentials put them, and those tagged 2 moved as one body. The undoped stacks' and crystalline oxides' values were calculated beforehand in the DFT code, with the same PAW files. A threshold shift is the vacuum step of a blank, which is the same stack with a layer of HfO₂, less this stack's. In trials with Tc alone, no chain of bonds joined the silica to the hafnia in 8 of 11 cells. The shift of such a cell is that of two separate faces with the oxide between them, and not of a bonded gate stack.", "check_against_measurements": "This method missed its check: for six elements, differences between mean shifts were 0.32 V off, where 0.25 was allowed and predicting no change gives 0.44. That supports a large change's direction, and not its size. The other quantities are unchecked. No measured shift was compared for Nb. No measured shift was compared for Tc.", "limits": "There is no silicon channel, gate metal or fixed charge, and the layer was put at the interface by hand. The potentials have no explicit long-range electrostatics. PET-MAD's energies favour large dipoles more than r²SCAN's do, so it probably exaggerates differences between layers. The slab's free faces can set its gap. The melt's height is fixed by an assumed volume for each oxide, which the added thickness mostly repeats.", "note": "This is one small glass. Its step scatters from glass to glass by 0.6 to 1.2 V, depending on the layer, so only the mean of many is a prediction. A state's shares are as the DFT code divides it among the atoms, and another division would give other shares.", "zero_of_the_shifts": "The blank only adds HfO₂ to HfO₂, which should shift nothing, yet its vacuum step lies 0.26 ± 0.05 V from that of the stack with no layer, for an unknown cause. So the zero of these shifts is unsure by about that much, and those from the blank were mostly more negative than the measured ones.", "left_out_of_the_mean_because": "the gap was under 0.2 eV", "r2SCAN": {"vacuum_step_hafnia_less_silica_eV": 0.652, "slab_gap_eV": 0.032, "highest_filled_state_shares": {"O": 0.96, "Si": 0.0, "Hf": 0.04, "Tc": 0.0, "Nb": 0.0}, "lowest_empty_state_shares": {"O": 0.47, "Si": 0.02, "Hf": 0.0, "Tc": 0.51, "Nb": 0.0}, "threshold_shift_V": -2.507, "largest_force_left_eV_per_angstrom": 0.095, "dopants": {"Nb": {"effective_coordination_number": 4.27, "oxygen_bond_angstrom": 1.887, "share_of_its_oxygens_on_Si": 0.2, "share_of_its_oxygens_on_Hf": 0.5}, "Tc": {"effective_coordination_number": 3.94, "oxygen_bond_angstrom": 1.725, "share_of_its_oxygens_on_Si": 0.08, "share_of_its_oxygens_on_Hf": 0.44}}, "Si_O_Si_bridges": 46, "oxygens_on_one_Si": 4, "O_O_bonds": 0}, "structure_from_the_learned_potentials": {"cell_angstrom": [10.5, 10.5, 32.0], "elements": "O O O O O O O O O O Si O O Si O Si O Si Si Si O O Si O Si Si O O O O O O O O O Si Si Si Si O O O O Si Si Si Si O O O O O O Si O Si Si Si O Si Si O O O Si O O O O O O O Hf O O Hf O O O Hf Hf O Hf O Hf Hf Hf Hf O Hf O O Hf O O O Hf Hf Hf O O O O O O O O O O O O Hf Hf O Hf Hf O O O Hf O O Hf O O O O O Hf O O O O O O Hf O O Hf O O O O Hf O O O Tc O O O Tc O O O O O O Tc O O O O Tc Nb Nb O O O O O O O O O Tc Tc O", "tags": "0000001010011001100101110011100000010111111100110101001010111010101111111112112222111122112121221122222111122212112212111111212121221221221122221111111111111111111111111111111111", "positions_angstrom": [[5.554, 1.892, 6.397], [6.562, 4.452, 5.889], [10.26, 9.547, 7.835], [0.335, 1.472, 8.953], [4.855, 10.169, 7.762], [3.696, 0.195, 5.421], [2.552, 5.411, 12.455], [0.95, 10.071, 5.508], [1.508, 9.157, 13.101], [6.982, 8.707, 7.863], [5.445, 3.518, 6.691], [3.245, 9.887, 15.139], [4.708, 0.939, 11.612], [2.313, 3.588, 6.325], [0.058, 5.784, 8.1], [3.612, 7.016, 9.755], [0.85, 3.475, 13.568], [0.138, 5.9, 6.486], [1.889, 1.726, 8.557], [2.341, 8.689, 14.452], [4.656, 7.613, 8.667], [1.414, 4.704, 10.193], [4.429, 7.723, 12.603], [7.882, 3.649, 9.797], [2.177, 0.62, 5.881], [10.296, 10.442, 9.163], [7.025, 4.285, 12.229], [2.026, 0.926, 12.054], [8.638, 2.123, 11.768], [8.821, 9.131, 5.804], [3.919, 3.954, 6.234], [5.776, 3.847, 8.281], [0.394, 7.495, 6.136], [2.238, 0.575, 7.49], [6.264, 9.827, 5.621], [5.728, 10.169, 11.601], [7.304, 8.705, 6.249], [3.27, 1.589, 11.266], [0.831, 6.076, 9.481], [9.526, 4.545, 11.629], [8.867, 0.115, 9.935], [6.468, 5.803, 10.222], [3.655, 7.81, 11.166], [2.81, 4.609, 11.02], [7.601, 5.665, 6.331], [6.919, 4.729, 9.085], [8.664, 0.539, 11.509], [5.233, 9.117, 12.718], [7.612, 5.646, 7.954], [3.88, 5.443, 10.153], [9.173, 5.46, 5.885], [9.934, 0.035, 12.377], [2.057, 3.175, 7.872], [10.387, 9.056, 6.292], [0.815, 9.795, 10.347], [5.102, 0.3, 6.277], [6.717, 5.841, 11.831], [5.566, 8.991, 8.627], [10.347, 6.779, 10.589], [0.963, 10.181, 11.958], [8.247, 3.592, 11.378], [7.103, 7.134, 5.794], [5.467, 6.472, 12.604], [1.957, 2.213, 5.459], [9.589, 6.139, 11.87], [1.336, 4.87, 5.975], [5.778, 9.498, 10.132], [8.092, 6.711, 12.093], [3.322, 3.189, 11.542], [2.096, 7.051, 9.169], [2.984, 1.494, 9.693], [7.235, 0.023, 12.018], [4.502, 3.401, 20.589], [7.499, 1.074, 19.052], [8.202, 6.954, 22.953], [1.257, 7.218, 25.047], [0.113, 0.678, 17.32], [3.445, 7.597, 20.908], [8.257, 5.852, 26.522], [10.008, 4.553, 26.151], [4.76, 1.969, 25.05], [4.76, 5.85, 26.519], [9.986, 6.074, 22.379], [6.17, 4.539, 15.545], [2.96, 0.911, 22.35], [0.749, 4.508, 19.961], [6.506, 9.802, 26.149], [6.51, 4.556, 26.15], [7.189, 2.267, 14.442], [7.403, 3.015, 19.308], [6.506, 8.329, 24.757], [7.082, 4.753, 20.485], [1.256, 1.967, 25.051], [0.613, 4.324, 22.048], [1.256, 8.658, 26.572], [8.255, 0.6, 26.526], [3.01, 8.884, 19.352], [9.83, 2.729, 22.22], [10.005, 9.804, 26.15], [3.008, 3.079, 24.765], [10.008, 3.079, 24.763], [8.254, 8.659, 26.569], [4.761, 3.409, 26.576], [7.605, 2.74, 17.113], [10.088, 6.021, 20.391], [7.935, 5.045, 18.281], [4.854, 7.104, 22.955], [4.754, 0.6, 26.521], [10.008, 8.329, 24.76], [3.007, 8.33, 24.759], [8.016, 9.635, 16.97], [8.257, 7.217, 25.044], [3.162, 6.039, 22.24], [4.655, 1.946, 22.966], [4.756, 7.218, 25.045], [3.008, 4.553, 26.152], [5.038, 9.11, 19.525], [1.258, 5.848, 26.52], [2.998, 0.058, 18.102], [5.318, 8.468, 21.474], [8.981, 8.722, 14.53], [1.11, 5.601, 18.123], [6.906, 9.794, 18.862], [9.536, 3.135, 20.253], [8.258, 3.41, 26.576], [6.591, 6.932, 20.931], [10.005, 5.8, 24.564], [9.732, 7.337, 16.871], [8.258, 1.967, 25.051], [1.218, 1.848, 22.889], [1.257, 3.407, 26.579], [3.0, 0.551, 24.565], [5.456, 3.393, 18.866], [3.007, 5.802, 24.565], [10.003, 0.551, 24.566], [6.392, 0.91, 22.371], [4.757, 8.658, 26.573], [6.504, 0.552, 24.565], [6.816, 5.484, 22.465], [6.316, 2.368, 21.021], [1.254, 0.599, 26.524], [6.509, 5.801, 24.562], [6.51, 3.08, 24.762], [3.006, 9.805, 26.15], [7.108, 7.232, 15.829], [3.421, 7.61, 13.849], [4.529, 10.047, 22.345], [10.46, 9.669, 20.592], [1.357, 6.825, 22.879], [1.823, 10.002, 20.798], [2.388, 1.868, 16.183], [6.476, 2.914, 15.814], [5.525, 10.167, 17.227], [4.924, 2.052, 16.094], [2.753, 4.796, 20.598], [3.29, 1.89, 20.694], [10.489, 6.275, 13.257], [0.965, 8.399, 19.014], [6.947, 6.167, 19.173], [7.623, 7.743, 18.784], [9.31, 9.659, 19.331], [10.001, 0.607, 21.378], [8.164, 1.756, 22.939], [0.915, 2.139, 17.089], [1.218, 7.283, 17.48], [3.976, 0.372, 16.597], [5.427, 6.132, 18.501], [10.057, 8.428, 21.652], [1.436, 8.013, 15.588], [1.271, 2.878, 18.636], [10.412, 3.162, 16.206], [8.566, 4.428, 22.612], [1.918, 5.303, 15.284], [4.86, 4.716, 22.137], [6.88, 9.849, 21.138], [1.306, 5.061, 13.752], [8.447, 8.228, 16.04], [3.031, 7.67, 17.771]]}, "structure_after_r2SCAN": {"cell_angstrom": [10.5, 10.5, 32.0], "elements": "O O O O O O O O O O Si O O Si O Si O Si Si Si O O Si O Si Si O O O O O O O O O Si Si Si Si O O O O Si Si Si Si O O O O O O Si O Si Si Si O Si Si O O O Si O O O O O O O Hf O O Hf O O O Hf Hf O Hf O Hf Hf Hf Hf O Hf O O Hf O O O Hf Hf Hf O O O O O O O O O O O O Hf Hf O Hf Hf O O O Hf O O Hf O O O O O Hf O O O O O O Hf O O Hf O O O O Hf O O O Tc O O O Tc O O O O O O Tc O O O O Tc Nb Nb O O O O O O O O O Tc Tc O", "tags": "0000001010011001100101110011100000010111111100110101001010111010101111111112112222111122112121221122222111122212112212111111212121221221221122221111111111111111111111111111111111", "positions_angstrom": [[5.554, 1.892, 6.397], [6.562, 4.452, 5.889], [10.26, 9.547, 7.835], [0.335, 1.472, 8.953], [4.855, 10.169, 7.762], [3.696, 0.195, 5.421], [2.578, 5.41, 12.449], [0.95, 10.071, 5.508], [1.43, 8.968, 12.849], [6.982, 8.707, 7.863], [5.445, 3.518, 6.691], [2.781, 9.943, 14.953], [4.763, 0.966, 11.565], [2.313, 3.588, 6.325], [0.058, 5.784, 8.1], [3.619, 7.008, 9.757], [0.92, 3.438, 13.358], [0.138, 5.9, 6.486], [1.889, 1.726, 8.557], [2.139, 8.606, 14.284], [4.656, 7.613, 8.667], [1.43, 4.69, 10.186], [4.41, 7.742, 12.61], [7.872, 3.631, 9.769], [2.177, 0.62, 5.881], [10.296, 10.442, 9.163], [7.014, 4.294, 12.192], [2.096, 0.835, 12.026], [8.588, 2.11, 11.747], [8.821, 9.131, 5.804], [3.919, 3.954, 6.234], [5.776, 3.847, 8.281], [0.394, 7.495, 6.136], [2.238, 0.575, 7.49], [6.264, 9.827, 5.621], [5.743, 10.166, 11.596], [7.304, 8.705, 6.249], [3.303, 1.57, 11.25], [0.843, 6.064, 9.481], [9.514, 4.519, 11.578], [8.864, 0.108, 9.915], [6.477, 5.812, 10.21], [3.652, 7.806, 11.159], [2.826, 4.592, 11.012], [7.601, 5.665, 6.331], [6.919, 4.729, 9.085], [8.667, 0.533, 11.49], [5.191, 9.15, 12.715], [7.612, 5.646, 7.954], [3.893, 5.433, 10.148], [9.173, 5.46, 5.885], [9.988, 0.094, 12.3], [2.057, 3.175, 7.872], [10.387, 9.056, 6.292], [0.837, 9.77, 10.265], [5.102, 0.3, 6.277], [6.715, 5.855, 11.825], [5.566, 8.991, 8.627], [10.366, 6.756, 10.596], [0.979, 10.147, 11.86], [8.223, 3.579, 11.353], [7.103, 7.134, 5.794], [5.465, 6.51, 12.567], [1.957, 2.213, 5.459], [9.586, 6.102, 11.858], [1.336, 4.87, 5.975], [5.776, 9.484, 10.13], [8.104, 6.7, 12.089], [3.319, 3.17, 11.542], [2.107, 7.033, 9.157], [2.993, 1.501, 9.68], [7.261, -0.035, 11.992], [3.763, 3.645, 20.167], [6.983, 1.329, 18.673], [7.462, 7.233, 22.482], [0.531, 7.479, 24.591], [-0.687, 1.064, 16.753], [2.79, 7.864, 20.498], [7.53, 6.113, 26.066], [9.281, 4.814, 25.695], [4.033, 2.23, 24.594], [4.033, 6.11, 26.063], [9.271, 6.362, 21.944], [5.732, 4.584, 14.743], [2.214, 1.158, 21.907], [0.012, 4.766, 19.564], [5.779, 10.062, 25.693], [5.784, 4.817, 25.694], [6.655, 2.129, 13.997], [6.615, 3.246, 18.841], [5.779, 8.59, 24.301], [6.307, 4.978, 20.009], [0.53, 2.228, 24.595], [-0.104, 4.605, 21.626], [0.53, 8.919, 26.116], [7.529, 0.861, 26.07], [2.368, 9.25, 19.064], [9.118, 2.991, 21.773], [9.279, 10.064, 25.694], [2.282, 3.34, 24.309], [9.281, 3.34, 24.307], [7.528, 8.92, 26.113], [4.034, 3.67, 26.12], [6.876, 2.909, 16.629], [9.398, 6.313, 19.946], [7.171, 5.246, 17.794], [4.169, 7.346, 22.515], [4.027, 0.861, 26.065], [9.281, 8.59, 24.304], [2.281, 8.591, 24.303], [7.331, 9.943, 16.53], [7.53, 7.478, 24.588], [2.457, 6.3, 21.798], [3.932, 2.215, 22.507], [4.03, 7.478, 24.589], [2.282, 4.814, 25.696], [4.39, 9.427, 19.156], [0.532, 6.109, 26.064], [2.334, 0.396, 17.754], [4.666, 8.724, 21.092], [8.598, 9.134, 14.202], [0.511, 5.855, 17.738], [6.289, 10.07, 18.547], [8.887, 3.421, 19.81], [7.532, 3.671, 26.12], [5.892, 7.188, 20.422], [9.278, 6.061, 24.108], [9.196, 7.773, 16.547], [7.531, 2.227, 24.595], [0.487, 2.114, 22.447], [0.53, 3.668, 26.123], [2.273, 0.812, 24.109], [4.684, 3.507, 18.398], [2.281, 6.063, 24.109], [9.276, 0.812, 24.11], [5.675, 1.185, 21.941], [4.03, 8.918, 26.117], [5.778, 0.812, 24.109], [6.104, 5.737, 22.006], [5.59, 2.607, 20.566], [0.528, 0.86, 26.068], [5.782, 6.062, 24.106], [5.784, 3.341, 24.306], [2.279, 10.065, 25.694], [6.676, 7.52, 15.255], [3.376, 7.62, 13.836], [3.821, 10.316, 21.872], [9.768, 9.879, 20.16], [0.649, 7.098, 22.429], [1.152, 10.268, 20.502], [1.732, 2.075, 15.76], [5.891, 2.985, 15.221], [4.92, 10.626, 16.955], [4.254, 2.31, 15.44], [2.045, 5.05, 20.184], [2.525, 2.163, 20.259], [10.474, 6.176, 13.258], [0.314, 8.762, 18.685], [6.199, 6.389, 18.687], [6.788, 7.972, 18.18], [8.541, 9.746, 18.965], [9.319, 0.876, 20.843], [7.455, 2.021, 22.479], [0.234, 2.46, 16.579], [0.653, 7.548, 17.183], [3.354, 0.674, 16.284], [4.656, 6.276, 18.079], [9.395, 8.728, 21.324], [1.099, 7.851, 15.239], [0.563, 3.154, 18.132], [9.897, 3.588, 15.624], [7.845, 4.703, 22.14], [1.989, 5.117, 15.233], [4.154, 4.977, 21.7], [6.229, 10.099, 20.759], [1.33, 5.005, 13.718], [7.921, 8.588, 15.636], [2.425, 7.99, 17.515]]}, "run_times": ["melt and quench of 2 cells with the learned potential PET-MAD, 64 runs (178 atoms): 2,289 to 5,426 s each on 4 vCPUs (AMD EPYC, Intel Xeon).", "r²SCAN relaxation, 127 runs (178 atoms): 216 to 880 s each on 16 vCPUs (AMD EPYC, Intel Xeon).", "HSE06 single point, 4 runs (178 atoms): 954 to 1,669 s each on 16 vCPUs (AMD EPYC, Intel Xeon)."]}